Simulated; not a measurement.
{"formula": "NpCoGe2", "space_group": "Cmcm", "property": "Bader charges", "method": {"name": "r²SCAN, with Bader's analysis of the density", "program": "our DFT code", "known_error": "In our tests on over 100 crystals, our DFT code's and VASP's mean charges of an element differed by 0.01 e in the median, and by about 0.3 e at most, in perchlorates, where our DFT code's match a calculation with all the electrons."}, "notes": ["Sites are numbered by element in the order of the structure's list, and are given only where an element's atoms differ by 0.05 e or more.", "A Bader charge is not an oxidation state: in a salt it's usually smaller, and in an alloy it also counts how the atoms share the space.", "Our own script averages the atoms' charges, and gives any maximum of the density on a bond between two like atoms of a non-metal or metalloid to those atoms.", "Electrons between the atoms, as in an electride, count as an atom's unless the density has a maximum there.", "The values leave out spin–orbit coupling.", "The remaining notes are on the crystal's structure and ground state.", "A partly filled 5f shell has several states in r²SCAN, and a calculation can end in one that is up to 0.1 eV per atom above the lowest, with another gap and another ranking of the magnetic orders. In our tests, r²SCAN's volumes for metals with moments on uranium, plutonium or americium ran from 6% too small to 15% too large.", "The ground state's moments on neptunium are the spins alone, without the orbital moments that spin–orbit coupling brings. The real moments on neptunium, and their order, may be quite different, and in many such metals they vanish.", "DFT can miss strong correlation in the 5f bands of neptunium, so the real states at the Fermi level may be quite different.", "r²SCAN can give a metal moments that are too large, or that the real one lacks, and can choose the wrong order."], "caution": "The crystal's structure or ground state is in some doubt; see the notes after the results.", "values": {"mean_charges_e": {"Np": 1.46, "Co": -0.48, "Ge": -0.49}, "charges_of_unlike_sites_e": {"Ge1": -0.71, "Ge2": -0.27}, "mean_basin_volumes_Å3": {"Np": 21.0, "Co": 13.5, "Ge": 18.3}}, "structure": {"cell": {"a": 4.099, "b": 16.67, "c": 4.169}, "sites": [["Np", "4c", 0, 0.1091, 0.25], ["Co", "4c", 0, 0.3202, 0.25], ["Ge", "4c", 0, 0.4565, 0.25], ["Ge", "4c", 0, 0.7491, 0.25]], "relaxed_in": "r²SCAN", "starting_structure": "a calculated one from the Open Quantum Materials Database"}, "ground_state": {"method": "r²SCAN", "program": "our DFT code", "energy_above_hull_meV_per_atom": 0, "magnetic_order": "antiferromagnetic", "kind_of_order_is_decided_in_this_method": false}, "notes_on_the_results": {"notes": ["The remaining notes are on the crystal's structure and ground state.", "Relaxing the crystal in its magnetic order failed or led to another order, so its structure is not its own minimum.", "Its orders lie further apart than couplings of spins could put them, mostly by their fillings of the 5f orbitals, so the order is in doubt."]}, "run_times": {"this_property": ["Our DFT code, r²SCAN single point with Bader charges (16 atoms, 300 k-points, spin-polarised): 1.9 min on 16 vCPUs (Intel Xeon)."]}}